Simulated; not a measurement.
{"formula": "AgInSeS", "space_group": "I2_12_12_1", "property": "point defect", "of": {"defect": "Se vacancy"}, "method": {"name": "DD-RSH-CAM supercell at one k-point, with the atoms held where r²SCAN+rVV10 left them after a search in PBEsol, and corrected for its size", "program": "VASP 6.6.1, with our DFT code for the band gap and the permittivities, and pydefect 0.10.1 for the correction", "known_error": "Seven anion vacancies' levels were 0.2 eV from measured ones on average."}, "notes": ["Charges from +2 to −2 were calculated, in a supercell of 48 atoms whose images lie 11.2 Å apart. There, at one mean-value k-point, away from Γ, VASP relaxed 13 defect structures with PBEsol, and then, with r²SCAN+rVV10, the best at each charge that the defect held. A relaxation stops, often at its first step in the second functional, once it is predicted to gain under 4 meV more in the first or 8 meV in the second, and that gain is counted. One that runs out of steps may have up to 50 meV left. The size correction (after Kumagai and Oba) uses a static permittivity taken as 10.3 to 10.7 by axis. In our DFT code's perturbation theory with r²SCAN a polar vibration is too near zero in frequency to fix the permittivity, and that vibration is taken as real and very soft.", "Only the nearest neighbours are listed, so longer bonds may be left out.", "The remaining notes are on the crystal's structure and ground state.", "r²SCAN+rVV10 puts Cu's and Ag's filled d levels too high, so such a compound's gap is typically 0.6 to 1.1 eV too narrow, and can close."], "caution": "Some of these results are doubtful; see the notes after them.", "values": {"host_band_gap_eV": 1.64, "stable_charges": [2, 0, -1], "further_charges_may_be_stable": true, "transition_levels": [{"charges": "+2/0", "above_valence_band_eV": 0.63, "below_conduction_band_eV": 1.01}, {"charges": "0/-1", "above_valence_band_eV": 1.62, "below_conduction_band_eV": 0.03}]}, "structure": {"cell": {"a": 5.875, "b": 6.081, "c": 11.544}, "sites": [["Ag", "4c", 0, 0.25, 0.1054], ["In", "4c", 0, 0.25, 0.6253], ["Se", "4a", 0.757, 0, 0.25], ["S", "4b", 0.25, 0.9792, 0]], "relaxed_in": "r²SCAN+rVV10", "starting_structure": "a calculated one from the Materials Project"}, "ground_state": {"method": "r²SCAN+rVV10", "program": "our DFT code", "energy_above_hull_meV_per_atom": 5, "magnetic_order": "none"}, "notes_on_the_results": {"notes": ["VASP then ran DD-RSH-CAM on five of the defect's structures and on the perfect cell, with the atoms held. Those are the states that were stable in r²SCAN or might become so, and the hybrid hasn't tested any other charge. The valence-band top is the perfect cell's highest level, moved by r²SCAN's step from its k-point to the true top, and the gap of 1.6 eV is DD-RSH-CAM's by our DFT code. DD-RSH-CAM's share of exact exchange falls from 100% at short range to 14% at long range, which is the inverse of the crystal's electronic permittivity, and is half way between at 0.4 Å.", "As the Fermi level rises through the gap, the defect's charge goes from +2 to 0, then −1. (+2/0) lies 0.63 eV above the valence-band top and 1.01 eV below the conduction-band bottom. It takes more than one electron at once, and there the charge +1 lies at most 0.63 eV higher (which is what a free hole adds to the charge of 0), so the size of any negative U isn't known. (0/−1) lies 1.62 eV above the valence-band top and 0.03 eV below the conduction-band bottom.", "Counting from the valence-band top, the study from r²SCAN+rVV10's energies, in HSE06's gap of 1.2 eV, has (+2/0) at 0.20 eV. That puts (+2/0) 1.04 eV below HSE06's conduction-band bottom.", "At a charge of +2, its 2 nearest In (at first 2.58 Å away) move about 0.85 Å outwards, and its 2 nearest Ag (at first 2.67 Å away) move by 0.4 to 0.7 Å outwards. At a charge of 0, one Ag atom nearby moves 1.1 Å towards the site, and then has 2 S at 2.61 to 2.77 Å, 1 Se at 2.84 Å, 1 Ag at 2.87 Å and 2 In at 3.11 Å, while one other Ag atom moves 0.9 Å towards the site. At a charge of −1, with one unpaired electron and 43% of the atoms' spin on two In, one Ag atom nearby moves 1.2 Å towards the site, and then has 2 S at 2.70 to 2.81 Å, 1 Ag at 2.82 Å, 1 Se at 2.89 Å and 2 In at 2.91 to 3.09 Å, while one other Ag atom moves 0.9 Å towards the site.", "The level (0/−1) lies so near the conduction-band bottom that the charge −1 may not be stable."]}, "run_times": {"this_property": ["Our DFT code, r²SCAN DFPT permittivity and Born charges with their ground state (8 atoms, 200 k-points, further k-points of its own for the field's response): 53 s on 16 vCPUs (AMD EPYC).", "Our DFT code, RPA@r²SCAN dielectric matrix at one q-point with its ground state (8 atoms, 4 k-points, 860 empty bands, 150 eV screening cutoff): 30 s on 16 vCPUs (Intel Xeon).", "Our DFT code, DD-RSH-CAM single point (8 atoms, 75 k-points): 87 s on 16 vCPUs (AMD EPYC).", "Our DFT code, DD-RSH-CAM's screened stand-in single point with band energies (8 atoms, 75 k-points, bands at 1 k-point): 81 s on 16 vCPUs (AMD EPYC).", "Our DFT code, r²SCAN single point, 2 runs (8 atoms): 9 s (48 k-points) and 16 s (200 k-points) on 4 vCPUs (AMD EPYC).", "Our DFT code, r²SCAN single point with band energies, 2 runs (8 atoms, 128 k-points): 13 s (bands at 4 k-points) and 28 s (bands at 115 k-points) on 4 vCPUs (AMD EPYC).", "Our DFT code, HSE06 single point with band energies (8 atoms, 75 k-points, bands at 1 k-point): 75 s on 16 vCPUs (AMD EPYC).", "Our DFT code, r²SCAN single point with band energies (8 atoms, 5×5×5 k-mesh, bands at 4 k-points): 16 s on 4 vCPUs (Intel Xeon 6975P-C).", "Our DFT code, r²SCAN DFPT Γ-point phonons, permittivity and Born charges with their ground state (8 atoms, 200 k-points, further k-points of its own for the field's response): 50 s on 16 vCPUs (AMD EPYC).", "Our DFT code, r²SCAN DFPT Γ-point phonons with their ground state (8 atoms, 720 k-points): 64 s on 16 vCPUs (AMD EPYC).", "pydefect, finite-size charge corrections, 21 runs: 2 to 4 s each on 4 vCPUs, summing to 59 s.", "Its runs, timed or not, include those on the perfect crystal, and the semilocal search for the defect's structures."]}}